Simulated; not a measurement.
{"formula": "Ru2MnGa", "space_group": "Fm-3m", "property": "surface energy and work function", "of": {"face": "(1 0 0)", "terminations": ["2 Ru, with MnGa at 1.49 Å beneath it as cut", "MnGa, with 2 Ru at 1.49 Å beneath it as cut"]}, "method": {"name": "r²SCAN on a slab", "program": "dft", "known_error": "In our r²SCAN tests on four faces of Fe and Ni, work functions were 0.25 to 1.0 eV too low, and Fe's mean surface energy matched measurement; other magnets' are untested."}, "notes": ["Those differ slightly, which adds to the error of any difference between the runs, and can by itself fail a check.", "The slab was started in the crystal's magnetic order, and no other was tried at the face.", "The surface stress is rough: in our test on one face of a metal, it went from 0.8 to 1.9 N/m with the mesh and the thickness.", "The moments are sizes, for each element's outermost atoms, however deep those lie. Each is within a sphere whose radius is about 0.4 of its atom's shortest bond, so a change in that bond at the face changes the value by that alone.", "The cut breaks 22.5 Ru–Ga (2.58 Å), 22.5 Ru–Mn (2.58 Å), 11.3 Mn–Ga (2.98 Å) and 11.3 Ru–Ru (2.98 Å) bonds per nm², for the two new faces together.", "The slab's two sides differ, so its energy and stress are their means, and any pair of numbers is in the order of the terminations.", "The slab is bare and stoichiometric. A learned potential (PET-OMat) chose its cut and starting positions, from which r²SCAN relaxed it, with its middle held. A reconstruction may have been missed, and no other thickness was tried.", "The remaining notes are on the crystal's structure and ground state.", "r²SCAN can give a metal moments that are too large, or that the real one lacks, and can choose the wrong order."], "structure": {"cell": {"a": 5.958}, "sites": [["Ru", "8c", 0.25, 0.25, 0.25], ["Mn", "4a", 0, 0, 0], ["Ga", "4b", 0.5, 0.5, 0.5]], "relaxed_in": "r²SCAN", "starting_structure": "a calculated one from the Materials Cloud three-dimensional crystals database, as copied in the data set Massive Atomic Diversity", "slab": {"atoms": 32, "thickness_A": 11.9, "surface_cell": {"a": 4.22, "b": 8.42, "gamma": 90.0}}}, "values": {"mean_surface_energy_J_per_m2": 2.61, "work_function_eV": [4.1, 3.4], "mean_tensile_surface_stress_averaged_over_directions_N_per_m": 0.9, "outer_atoms_move_out_from_slab_middle_A": [{"Ru": -0.15}, {"Ga": -0.12, "Mn": 0.01}], "moment_within_spheres_of_topmost_atoms_μB": [{"Mn": 2.94}, {"Mn": 3.94}], "their_moment_within_spheres_in_the_crystal_μB": [{"Mn": 3.02}, {"Mn": 3.02}]}, "ground_state": {"method": "r²SCAN", "program": "dft", "energy_above_hull_meV_per_atom": 0, "magnetic_order": "antiferromagnetic"}, "run_times": {"this_property": ["The learned potential PET-OMat, first guess at the structure, which DFT may not use (8 atoms): 10 s on 4 vCPUs (AMD EPYC).", "The learned potential PET-OMat, screening and relaxations of candidate slabs, 3 runs (at most 96 atoms): from 23 s (1 face) to 65 s (7 faces) on 16 vCPUs (AMD EPYC), summing to 1.9 min.", "r²SCAN relaxation in a fixed cell, 5 runs (spin-polarised, cell with vacuum): from 35 s (16 atoms, 81 k-points, 6 steps) to 2.8 min (32 atoms, 45 k-points, 5 steps) on 16 vCPUs (AMD EPYC), summing to 8.9 min.", "r²SCAN single point, 8 runs (spin-polarised): from 21 s (8 atoms, 1,690 k-points) to 4.3 min (32 atoms, 104 k-points, cell with vacuum) on 16 vCPUs (AMD EPYC), summing to 17 min.", "r²SCAN single point (16 atoms, 169 k-points, spin-polarised, cell with vacuum): 57 s on 16 vCPUs (AMD EPYC).", "Together these used 7.7 vCPU-hours.", "These runs were for 5 cuts of its faces together."]}}